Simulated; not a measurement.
{"formula": "Cs4CaSn3Se9", "space_group": "R3", "property": "electric field gradients and quadrupole couplings", "method": {"name": "r²SCAN+rVV10", "program": "dft", "known_error": "In our tests on 74 crystals, 83 quadrupole couplings of various elements lay typically 10% from the measured ones, and within 25% four times in five, though small ones can be far off."}, "notes": ["The gradients are for atoms at rest. Vzz is the tensor's principal value of largest size. A coupling is the size of eQVzz/h, for the isotope's tabulated quadrupole moment Q (Stone, IAEA, INDC(NDS)-0833, 2021). A site's number counts its element's sites in the structure's order.", "Spin–orbit coupling is left out, which can move the gradients at and beside Sn. In our tests it moved some heavy elements' by next to nothing, and Bi's in Bi₂Se₃ by over half.", "The remaining notes are on the crystal's structure and ground state.", "The gap in r²SCAN+rVV10 is typically 20 to 30% too narrow, by our tests."], "caution": "Some of these results are doubtful; see the notes after them.", "values": {"sites": {"Cs1": {"Vzz_1e21_V_per_m2": -6.98, "asymmetry": 0.0, "isotope": "133Cs", "quadrupole_coupling_size_MHz": 0.579, "highest_NQR_line_MHz": 0.124}, "Cs2": {"Vzz_1e21_V_per_m2": 4.23, "asymmetry": 0.24, "isotope": "133Cs", "quadrupole_coupling_size_MHz": 0.351, "highest_NQR_line_MHz": 0.075}, "Ca": {"Vzz_1e21_V_per_m2": -0.39, "asymmetry": 0.0, "Vzz_axis": "along c", "isotope": "43Ca", "quadrupole_coupling_size_MHz": 0.387, "highest_NQR_line_MHz": 0.083}, "Sn": {"Vzz_1e21_V_per_m2": 9.86, "asymmetry": 0.9}, "Se1": {"Vzz_1e21_V_per_m2": -32.5, "asymmetry": 0.39}, "Se2": {"Vzz_1e21_V_per_m2": 36.5, "asymmetry": 0.1}, "Se3": {"Vzz_1e21_V_per_m2": 36.6, "asymmetry": 0.17}}}, "structure": {"cell": {"a": 14.34, "c": 9.689}, "sites": [["Cs", "3a", 0, 0, 0], ["Cs", "9b", 0.0017, 0.4388, 0.3158], ["Ca", "3a", 0, 0, 0.4648], ["Sn", "9b", 0.0172, 0.5752, 0.9151], ["Se", "9b", 0.0333, 0.5956, 0.6513], ["Se", "9b", 0.0311, 0.1876, 0.2983], ["Se", "9b", 0.1694, 0.1162, 0.6784]], "relaxed_in": "r²SCAN+rVV10", "starting_structure": "a guess, made by putting other elements into another crystal's structure, and relaxing or resizing it with learned potentials"}, "ground_state": {"method": "r²SCAN+rVV10", "program": "dft", "energy_above_hull_meV_per_atom": 0, "magnetic_order": "none"}, "notes_on_the_results": {"notes": ["Where the asymmetry is near 1, Vzz's sign and axis say little."]}, "run_times": {"this_property": ["r²SCAN+rVV10 single point with electric field gradients (17 atoms, 80 k-points): 24 s on 16 vCPUs (Intel Xeon)."]}}